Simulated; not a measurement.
{"series": "A metal's adatom takes a ligand from the terrace and desorbs (the metal and its face: W on W(110); the element that it takes: Cl; the atoms of that element that it already has: 0; the atoms of that element on the cell's terrace: 1)", "what_changes": "its other ligands, which are O atoms", "about": "These values are gathered from the members' own records, and the series may have further members that aren't given here. A pair of members is compared in the methods that have both. The methods disagree on it if two put it in opposite orders, each by more than any stated margin, and it's otherwise too close to tell if one is within that margin. Signs are counted likewise. A percentage is null where the mean size is within the margin. Agreement between methods doesn't show that they're right.", "quantities": [{"quantity": "the barrier to the ligand's uptake, from the lowest earlier minimum, in eV", "methods_and_checks": ["Plane-wave PAW DFT on slabs in the DFT code, with no zero-point terms. A learned potential proposed the structures, r²SCAN+rVV10 converged them, and any other method is a single point on those. This sort of step hasn't been checked against measurements. In a related check of 14 measured bonds of H, O, Cl and I atoms to metals, r²SCAN+rVV10 overbound by a mean 12% (28% in the four with a halogen), where RPBE erred by 5%. RPBE has no dispersion term, so can put a state that dispersion binds, as it does a large adsorbed molecule, far too high. The methods' agreement is therefore also counted without it. Each member's path starts from just one arrangement. So a difference of several tenths of an eV, or as much as a barrier itself, may only reflect the side from which the ligand comes, or a missed path."], "members": [{"member": "0", "note": "Its own record lists a doubt. The barrier counts from before a move of 1.3 Å to the path's start, whose own saddle wasn't located. Its path ends 0.31 eV above the lowest adsorbed product found. ", "r²SCAN+rVV10": 0.61, "rev-vdW-DF2": 0.55, "RPBE": 0.48}, {"member": "1", "note": "Its own record lists a doubt. The barrier's saddle is that of the approach across the terrace, with the new bond's atoms still 4.1 Å apart. The new bond forms over another saddle than the barrier's, which r²SCAN+rVV10 puts at +0.23 eV from the surface before the step.", "r²SCAN+rVV10": 0.28, "rev-vdW-DF2": 0.22, "RPBE": 0.19}, {"member": "2", "note": "Its own record lists a doubt. One of its adsorbed product's ligands still sits in a hollow of the terrace. The barrier counts from before a move of 3.2 Å to the path's start, whose own saddle wasn't located. Its path ends 0.18 eV above the lowest adsorbed product found. ", "r²SCAN+rVV10": 0.96, "rev-vdW-DF2": 0.94, "RPBE": 1.06}], "agreement": {"margin": 0.03, "all methods but RPBE": {"on_each_member's_sign": {"agree": 3, "disagree": 0}, "on_each_pair's_order": {"agree": 3, "disagree": 0}}, "all methods": {"on_each_member's_sign": {"agree": 3, "disagree": 0}, "on_each_pair's_order": {"agree": 3, "disagree": 0}}, "rev-vdW-DF2 against r²SCAN+rVV10": {"on_each_member's_sign": {"agree": 3, "disagree": 0}, "on_each_pair's_order": {"agree": 3, "disagree": 0}, "mean_difference": -0.0467, "mean_absolute_difference_as_percent_of_the_mean_size": 7.6, "mean_absolute_difference_in_changes_between_members_as_percent_of_their_mean_size": 5.9}, "RPBE against r²SCAN+rVV10": {"on_each_member's_sign": {"agree": 3, "disagree": 0}, "on_each_pair's_order": {"agree": 3, "disagree": 0}, "mean_difference": -0.04, "mean_absolute_difference_as_percent_of_the_mean_size": 17.3, "mean_absolute_difference_in_changes_between_members_as_percent_of_their_mean_size": 33.8}}}, {"quantity": "the reaction energy of the ligand's uptake, to the lowest adsorbed product found, in eV", "methods_and_checks": ["Plane-wave PAW DFT on slabs in the DFT code, with no zero-point terms. A learned potential proposed the structures, r²SCAN+rVV10 converged them, and any other method is a single point on those. This sort of step hasn't been checked against measurements. In a related check of 14 measured bonds of H, O, Cl and I atoms to metals, r²SCAN+rVV10 overbound by a mean 12% (28% in the four with a halogen), where RPBE erred by 5%. RPBE has no dispersion term, so can put a state that dispersion binds, as it does a large adsorbed molecule, far too high. The methods' agreement is therefore also counted without it."], "members": [{"member": "0", "note": "Its own record lists a doubt.", "r²SCAN+rVV10": 0.05, "rev-vdW-DF2": 0.08, "RPBE": -0.3}, {"member": "1", "note": "Its own record lists a doubt.", "r²SCAN+rVV10": -0.57, "rev-vdW-DF2": -0.55, "RPBE": -0.7}, {"member": "2", "note": "Its own record lists a doubt. One of its adsorbed product's ligands still sits in a hollow of the terrace.", "r²SCAN+rVV10": 0.51, "rev-vdW-DF2": 0.54, "RPBE": 0.39}], "agreement": {"margin": 0.03, "all methods but RPBE": {"on_each_member's_sign": {"agree": 3, "disagree": 0}, "on_each_pair's_order": {"agree": 3, "disagree": 0}}, "all methods": {"on_each_member's_sign": {"agree": 2, "disagree": 1}, "on_each_pair's_order": {"agree": 3, "disagree": 0}}, "rev-vdW-DF2 against r²SCAN+rVV10": {"on_each_member's_sign": {"agree": 3, "disagree": 0}, "on_each_pair's_order": {"agree": 3, "disagree": 0}, "mean_difference": 0.0267, "mean_absolute_difference_as_percent_of_the_mean_size": 7.1, "mean_absolute_difference_in_changes_between_members_as_percent_of_their_mean_size": 0.9}, "RPBE against r²SCAN+rVV10": {"on_each_member's_sign": {"agree": 2, "disagree": 1}, "on_each_pair's_order": {"agree": 3, "disagree": 0}, "mean_difference": -0.2, "mean_absolute_difference_as_percent_of_the_mean_size": 53.1, "mean_absolute_difference_in_changes_between_members_as_percent_of_their_mean_size": 21.3}}}, {"quantity": "the desorption energy of the lowest adsorbed product found, in eV", "methods_and_checks": ["Plane-wave PAW DFT on slabs in the DFT code, with no zero-point terms. A learned potential proposed the structures, r²SCAN+rVV10 converged them, and any other method is a single point on those. This sort of step hasn't been checked against measurements. In a related check of 14 measured bonds of H, O, Cl and I atoms to metals, r²SCAN+rVV10 overbound by a mean 12% (28% in the four with a halogen), where RPBE erred by 5%. RPBE has no dispersion term, so can put a state that dispersion binds, as it does a large adsorbed molecule, far too high. The methods' agreement is therefore also counted without it."], "members": [{"member": "0", "note": "Its own record lists a doubt.", "r²SCAN+rVV10": 7.13, "rev-vdW-DF2": 7.35, "RPBE": 6.35}, {"member": "1", "note": "Its own record lists a doubt.", "r²SCAN+rVV10": 6.73, "rev-vdW-DF2": 6.63, "RPBE": 5.3}, {"member": "2", "note": "Its own record lists a doubt. One of its adsorbed product's ligands still sits in a hollow of the terrace.", "r²SCAN+rVV10": 5.75, "rev-vdW-DF2": 5.29, "RPBE": 3.88}], "agreement": {"margin": 0.03, "all methods but RPBE": {"on_each_member's_sign": {"agree": 3, "disagree": 0}, "on_each_pair's_order": {"agree": 3, "disagree": 0}}, "all methods": {"on_each_member's_sign": {"agree": 3, "disagree": 0}, "on_each_pair's_order": {"agree": 3, "disagree": 0}}, "rev-vdW-DF2 against r²SCAN+rVV10": {"on_each_member's_sign": {"agree": 3, "disagree": 0}, "on_each_pair's_order": {"agree": 3, "disagree": 0}, "mean_difference": -0.113, "mean_absolute_difference_as_percent_of_the_mean_size": 4.0, "mean_absolute_difference_in_changes_between_members_as_percent_of_their_mean_size": 49.3}, "RPBE against r²SCAN+rVV10": {"on_each_member's_sign": {"agree": 3, "disagree": 0}, "on_each_pair's_order": {"agree": 3, "disagree": 0}, "mean_difference": -1.36, "mean_absolute_difference_as_percent_of_the_mean_size": 20.8, "mean_absolute_difference_in_changes_between_members_as_percent_of_their_mean_size": 79.0}}}, {"quantity": "the reaction energy, to the product in the gas, in eV", "methods_and_checks": ["Plane-wave PAW DFT on slabs in the DFT code, with no zero-point terms. A learned potential proposed the structures, r²SCAN+rVV10 converged them, and any other method is a single point on those. This sort of step hasn't been checked against measurements. In a related check of 14 measured bonds of H, O, Cl and I atoms to metals, r²SCAN+rVV10 overbound by a mean 12% (28% in the four with a halogen), where RPBE erred by 5%. RPBE has no dispersion term, so can put a state that dispersion binds, as it does a large adsorbed molecule, far too high. The methods' agreement is therefore also counted without it."], "members": [{"member": "0", "note": "Its own record lists a doubt.", "r²SCAN+rVV10": 7.18, "rev-vdW-DF2": 7.43, "RPBE": 6.06}, {"member": "1", "note": "Its own record lists a doubt.", "r²SCAN+rVV10": 6.16, "rev-vdW-DF2": 6.08, "RPBE": 4.6}, {"member": "2", "note": "Its own record lists a doubt. One of its adsorbed product's ligands still sits in a hollow of the terrace.", "r²SCAN+rVV10": 6.26, "rev-vdW-DF2": 5.83, "RPBE": 4.28}], "agreement": {"margin": 0.03, "all methods but RPBE": {"on_each_member's_sign": {"agree": 3, "disagree": 0}, "on_each_pair's_order": {"agree": 2, "disagree": 1}}, "all methods": {"on_each_member's_sign": {"agree": 3, "disagree": 0}, "on_each_pair's_order": {"agree": 2, "disagree": 1}}, "rev-vdW-DF2 against r²SCAN+rVV10": {"on_each_member's_sign": {"agree": 3, "disagree": 0}, "on_each_pair's_order": {"agree": 2, "disagree": 1}, "mean_difference": -0.0867, "mean_absolute_difference_as_percent_of_the_mean_size": 3.9, "mean_absolute_difference_in_changes_between_members_as_percent_of_their_mean_size": 66.7}, "RPBE against r²SCAN+rVV10": {"on_each_member's_sign": {"agree": 3, "disagree": 0}, "on_each_pair's_order": {"agree": 2, "disagree": 1}, "mean_difference": -1.55, "mean_absolute_difference_as_percent_of_the_mean_size": 23.8, "mean_absolute_difference_in_changes_between_members_as_percent_of_their_mean_size": 84.3}}}]}